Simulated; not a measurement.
{"formula": "Pb2CdNpO6", "space_group": "P2_1/c", "property": "relaxed structure and formation energy", "method": {"name": "r²SCAN+U (U = 1 eV on Np)", "program": "dft", "known_error": "On 18 oxides and halides of Np and Pu in our tests, each left out of the fit of its elements' energies, it missed measured formation enthalpies by 0.04 eV per atom on average, but, partly against estimated enthalpies, it put some halides 0.05 to 0.27 too low."}, "notes": ["A learned potential took the relaxation's first steps, and DFT finished it. No distortion of lower symmetry was looked for, except any that an order of spins or orbitals brings, so the crystal may be unstable against one.", "The values with spin–orbit coupling rest on a further run, with no atom moved and the spins started along c. All the others leave it out. Without spin–orbit coupling, the formation energy of a compound of Pb or Bi is probably too low.", "The hull is built from a list of measured and predicted phases of these elements, in the same method. Most of those were relaxed by a learned potential and then loosely by DFT, which in a few left the potential's cell as it was.", "The energies of the metals with a U, and of O₂, F₂ and Cl₂, each have a shift that is fitted to measured formation enthalpies.", "A label such as O1 counts that element's sites, in the structure's order.", "The formation energy is relative to fcc Pb, hcp Cd, Np's fitted energy and O₂'s fitted energy.", "Our list of phases has no other structure of this formula, so none was compared.", "The moments on neptunium are the spins alone, without the orbital moment, which opposes the spin and is usually as large or larger. The real moments on neptunium, and their order, may be quite different, or they may vanish.", "Neptunium has no stable isotope, so this crystal is radioactive.", "The formation energy isn't corrected for spin–orbit coupling.", "In our tests on NpO₂ and PuO₂, the gap in r²SCAN+U was 0.9 to 1.4 eV too narrow (against the measured gaps in McCleskey et al., J. Appl. Phys. 113, 013515, 2013).", "With spin–orbit coupling a gap in r²SCAN+U is usually too narrow, so it needn't be nearer the real one than the gap without.", "r²SCAN+U can choose the wrong magnetic order, or give one to a crystal that really has none."], "caution": "Some of these results are doubtful; see the notes after them.", "structure": {"cell": {"a": 5.857, "b": 6.081, "c": 10.38, "beta": 124.26}, "sites": [["Pb", "4e", 0.247, 0.0474, 0.7336], ["Cd", "2a", 0, 0, 0], ["Np", "2d", 0.5, 0, 0.5], ["O", "4e", 0.1706, 0.1743, 0.4772], ["O", "4e", 0.2813, 0.7278, 0.4546], ["O", "4e", 0.3449, 0.0424, 0.2574]], "relaxed_in": "r²SCAN+U (U = 1 eV on Np)", "before_relaxation": {"source": "a calculated one from the Alexandria database", "space_group": "P2_1/c", "cell": {"a": 5.928, "b": 6.151, "c": 10.397, "beta": 124.36}, "sites": [["Pb", "4e", 0.2437, 0.0439, 0.7391], ["Cd", "2a", 0, 0, 0], ["Np", "2d", 0.5, 0, 0.5], ["O", "4e", 0.1702, 0.1755, 0.4685], ["O", "4e", 0.275, 0.7243, 0.448], ["O", "4e", 0.3543, 0.042, 0.2605]]}}, "values": {"formation_energy_eV_per_atom": -1.994, "energy_above_hull_meV_per_atom": 7, "band_gap_eV": 2.4, "gap_is_direct": false, "least_direct_gap_eV": 2.52, "density_g_per_cm3": 9.35, "volume_Å3_per_atom": 15.28, "magnetic_order": "antiferromagnetic", "kind_of_order_is_decided_in_this_method": false, "net_moment_μB_per_formula_unit": 0.0, "band_gap_with_spin_orbit_eV": 2.08, "dimensions_of_bonding": 3, "is_polar": false, "nearest_neighbours_Å": {"Np–O": 1.98, "Cd–O": 2.28, "Pb–O": 2.4}, "neighbours": {"Pb": "6 O at 2.40 to 2.91 Å [1 more O at 3.04 Å]", "Cd": "6 O (2 at 2.28, 2 at 2.29 and 2 at 2.39 Å) [CdO₆ octahedron, angles 83 to 97°]", "Np": "6 O (2 at 1.98, 2 at 2.09 and 2 at 2.16 Å) [NpO₆ octahedron]", "O1": "1 Np at 2.09 Å, 1 Cd at 2.29 Å and 2 Pb at 2.56 Å", "O2": "1 Np at 1.98 Å, 1 Cd at 2.39 Å and 2 Pb at 2.75 and 2.91 Å", "O3": "1 Np at 2.16 Å, 1 Cd at 2.28 Å and 2 Pb at 2.40 and 2.54 Å"}, "shortest_distances_of_other_pairs_Å": {"Pb–Cd": 3.41, "Pb–Np": 3.49}, "lowest_mixture_of_other_formulas": [{"formula": "PbNpO4", "space_group": "Pbcm", "share_of_atoms": 0.6, "formation_energy_eV_per_atom": -2.451, "structure_is_by_analogy": true}, {"formula": "CdO", "space_group": "Fm-3m", "share_of_atoms": 0.2, "formation_energy_eV_per_atom": -1.331, "structure_is_from": "the Materials Project"}, {"formula": "PbO", "space_group": "P4/nmm", "share_of_atoms": 0.2, "formation_energy_eV_per_atom": -1.322, "structure_is_from": "the Materials Project"}], "energy_above_that_mixture_meV_per_atom": 7}, "notes_on_the_results": {"notes": ["The lowest orders that were compared lie within 1 meV per magnetic atom of each other, so in this method the crystal would order only below about 10 K, if at all, unless other pairs of spins couple more strongly.", "Through its 6 O, Pb shares a face with 1 Cd, edges with 1 Pb and 2 Np, and corners with 4 Pb (Pb–O–Pb 100 to 113°), 3 Cd and 2 Np. Through its 6 O, Cd shares faces with 2 Pb, and corners with 6 Pb and 6 Np. Through its 6 O, Np shares edges with 4 Pb, and corners with 4 Pb and 6 Cd.", "The magnetic order is undecided, since the lowest states are too close to rank with confidence.", "The gap depends on the order: in r²SCAN+U and on the same k-points, another state, with a net moment of 1.0 μB per formula unit, has a gap that is 0.13 eV narrower.", "Occupations of the f shells' natural orbitals, out of 1 for each spin, with U = 1 eV on Np: Np, majority 0.99, 0.45, 0.35, 0.31, 0.15, 0.14, 0.11 and minority 0.34, 0.25, 0.22, 0.14, 0.13, 0.11, 0.01. These 5f orbitals are found without spin–orbit coupling, which would mix them, so the real states are combinations of them.", "The electrons with a U may settle in several states, and this is the lowest that a search found in this cell.", "The band gap is indirect, from the zone-boundary point k = (0.5, 0.5, −0.5) to the zone-boundary point k = (0.5, 0, 0). The least direct gap lies at the zone-boundary point k = (0.5, 0.5, −0.5). Here k is in the reciprocal axes of the conventional cell."]}, "run_times": {"relaxation_and_ground_state": ["The learned potential PET-OMat, first guess at the structure, which DFT may not use (20 atoms): 12 s on 4 vCPUs (Intel Xeon).", "r²SCAN+U single point, 7 runs (20 atoms): from 16 s (24 k-points, light settings) to 87 s (36 k-points, spin-polarised) on 4 vCPUs (Intel Xeon), summing to 5.2 min.", "r²SCAN+U single point, 12 runs (spin-polarised): from 10 s (20 atoms, 24 k-points, light settings) to 45 s (40 atoms, 12 k-points, light settings) on 16 vCPUs, summing to 5.1 min.", "r²SCAN+U search for the lowest filling of the orbitals, 2 runs (20 atoms, 8 k-points, spin-polarised, light settings): 21 s to 3.5 min each on 4 vCPUs (Intel Xeon).", "r²SCAN+U relaxation (20 atoms, 36 k-points, spin-polarised, 12 steps): 1.8 min on 16 vCPUs (AMD EPYC).", "r²SCAN+U single point with band energies, 3 runs (20 atoms, spin-polarised): from 43 s (24 k-points, bands at 13 k-points) to 2.4 min (126 k-points, bands at 147 k-points) on 16 vCPUs, summing to 3.9 min.", "r²SCAN+U+SOC single point with band energies, 2 runs (20 atoms, 24 k-points): 90 s (bands at 13 k-points) and 9.1 min (with a search for the band edges over many further k-points) on 16 vCPUs (AMD EPYC).", "Together these used 6.3 vCPU-hours."]}}